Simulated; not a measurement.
{"formula": "Na2Mg(CO3)2", "space_group": "R-3", "property": "surface energy and band edges", "of": {"face": "(0 1 -1 5)", "termination": "O, with O at 0.09 Å and O at 0.36 Å beneath it as cut"}, "method": {"name": "r²SCAN on a slab, with HSE06 for the band edges that are marked so", "program": "dft", "known_error": "In our tests on ten faces, ionisation energies were on average 0.4 eV off in HSE06 and 0.8 in r²SCAN, and up to 1.1 and 1.7 too low (MgO), and seven faces' affinities 0.3 and 0.4 eV off on average, and up to 0.9 and 1.2; the surface energy is untested."}, "notes": ["The band edges are the crystal's own, and leave out the face's states in the gap.", "The cut breaks 13.6 Na–O (2.32 to 2.55 Å) and 4.5 Mg–O (2.07 Å) bonds per nm², for the two new faces together.", "The slab is bare and stoichiometric. A learned potential (PET-OMat) chose its cut and starting positions, from which r²SCAN relaxed it, with its middle held. A reconstruction may have been missed.", "The remaining notes are on the crystal's structure and ground state.", "The gap in r²SCAN is typically 20 to 30% too narrow, by our tests."], "caution": "Some of these results are doubtful; see the notes after them.", "structure": {"cell": {"a": 4.929, "c": 16.25}, "sites": [["Na", "6c", 0, 0, 0.1979], ["Mg", "3a", 0, 0, 0], ["C", "6c", 0, 0, 0.4097], ["O", "18f", 0.0432, 0.451, 0.2556]], "relaxed_in": "r²SCAN", "starting_structure": "a measured one from the Crystallography Open Database", "slab": {"atoms": 66, "thickness_A": 15.5, "surface_cell": {"a": 4.93, "b": 9.28, "gamma": 74.6}}}, "values": {"surface_energy_J_per_m2": 0.46, "ionisation_energy_eV": 6.4, "electron_affinity_eV": 1.12, "ionisation_energy_hse06_eV": 7.35, "electron_affinity_hse06_eV": 0.77, "gap_at_face_eV": 4.86, "filled_surface_states_above_valence_top_eV": 0.42, "tensile_surface_stress_averaged_over_directions_N_per_m": 0.5, "outer_atoms_move_out_from_slab_middle_A": {"O": -0.15}}, "ground_state": {"method": "r²SCAN", "program": "dft", "energy_above_hull_meV_per_atom": 0, "magnetic_order": "none"}, "notes_on_the_results": {"notes": ["The surface stress isn't converged with thickness: a thinner slab gives 0.8 N/m."]}, "run_times": {"this_property": ["The learned potential PET-OMat, first guess at the structure, which DFT may not use (11 atoms): 13 s on 4 vCPUs (Intel Xeon).", "The learned potential PET-OMat, screening and relaxations of candidate slabs, 3 runs (at most 128 atoms): from 2.2 min (1 face) to 10 min (13 faces) on 16 vCPUs (AMD EPYC), summing to 15 min.", "r²SCAN relaxation in a fixed cell (22 atoms, 16 k-points, cell with vacuum, 5 steps): 13 s on 4 vCPUs (Intel Xeon 6975P-C).", "r²SCAN relaxation in a fixed cell, 5 runs (cell with vacuum): from 9 s (33 atoms, 16 k-points, 3 steps) to 37 s (66 atoms, 8 k-points, 7 steps) on 16 vCPUs (AMD EPYC), summing to 98 s.", "r²SCAN single point, 7 runs: from 4 s (11 atoms, 5×5×5 k-mesh) to 17 s (33 atoms, 6 k-points, cell with vacuum) on 4 vCPUs, summing to 79 s.", "r²SCAN single point, 5 runs (cell with vacuum): from 8 s (44 atoms, 6 k-points) to 22 s (66 atoms, 15 k-points) on 16 vCPUs (AMD EPYC), summing to 74 s.", "r²SCAN single point with band energies, 3 runs (cell with vacuum): from 12 s (33 atoms, 25 k-points, bands at 14 k-points) to 35 s (55 atoms, 20 k-points, bands at 29 k-points) on 16 vCPUs (AMD EPYC), summing to 75 s.", "r²SCAN single point with band energies, 2 runs (11 atoms, bands at 1 k-point): 6 s (4×4×4 k-mesh) and 6 s (81 k-points) on 4 vCPUs (AMD EPYC).", "HSE06 single point (11 atoms, 4×4×4 k-mesh): 7 s on 16 vCPUs (AMD EPYC).", "HSE06 single point, 3 runs (cell with vacuum): from 10 s (22 atoms, 9 k-points) to 45 s (44 atoms, 6 k-points) on 16 vCPUs (AMD EPYC), summing to 75 s.", "Together these used 5.6 vCPU-hours.", "These runs were for 3 cuts of its faces together."]}}